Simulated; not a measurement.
{"series": "A free film of a compound in the phase tetragonal (P4₂/nmc) with (001) faces, 8 layers of cations thick, at its crystal's own lattice, bare", "what_changes": "the compound", "about": "These values are gathered from the members' own records, and the series may have further members that aren't given here. A pair of members is compared in the methods that have both. The methods disagree on it if two put it in opposite orders, each by more than any stated margin, and it's otherwise too close to tell if one is within that margin. Signs are counted likewise. A percentage is null where the mean size is within the margin. Agreement between methods doesn't show that they're right.", "quantities": [{"quantity": "the mean surface energy of its two faces, in J/m²", "methods_and_checks": ["Single points, in VASP unless another code is named, on r²SCAN+rVV10 structures that the learned potential PET-MAD searched, at 0 K with static nuclei. One-shot HSE06 is HSE06's energy and levels on r²SCAN+rVV10's orbitals, without self-consistency. r²SCAN+rVV10's bare surface energies, as means over Wulff shapes, against 17 measured on oxides, nearly all by calorimetry on powders: 28% off on average (our mark is 25%), and 7 are too large in size; the changes between them are 79% off (mark 50%), and 37 of 49 go the right way. This missed our marks. The measurements disagree too: monoclinic ZrO2 has 3.45 J/m² by its heat of solution (Radha et al., 2009), and 1.93 by that of adsorbing water (Drazin and Castro, 2015). r²SCAN+rVV10's shifts of the outer atoms, against 18 from diffraction on TiO2, Al2O3, MgO and ZnO: 64% off on average (our mark is 40%), and 12 are too large in size; 16 of 18 have the right sign. This missed our marks. A search with twice the effort, from another seed, found a lower form, by over 0.02 J/m², in 0 of 40 bare films that keep their phase. The largest gain was 0.00 J/m², or 0% of their mean surface energy. The records give the forms so found, but a film with no such start may have missed as much."], "members": [{"member": "HfO2", "r²SCAN+rVV10": 1.777, "r²SCAN": 1.487, "PBEsol": 1.447, "LDA": 1.755, "one-shot HSE06": 1.336, "HSE06": 1.332}, {"member": "ZrO2", "r²SCAN+rVV10": 1.651, "r²SCAN": 1.386, "PBEsol": 1.355, "LDA": 1.664, "one-shot HSE06": 1.27, "HSE06": 1.274}, {"member": "Hf0.5Zr0.5O2", "r²SCAN+rVV10": 1.705, "r²SCAN": 1.427, "PBEsol": 1.397, "LDA": 1.709, "one-shot HSE06": 1.299, "HSE06": 1.3}], "agreement": {"margin": 0.02, "all methods": {"on_each_member's_sign": {"agree": 3, "disagree": 0}, "on_each_pair's_order": {"agree": 3, "disagree": 0}}, "r²SCAN against r²SCAN+rVV10": {"on_each_member's_sign": {"agree": 3, "disagree": 0}, "on_each_pair's_order": {"agree": 3, "disagree": 0}, "mean_difference": -0.278, "mean_absolute_difference_as_percent_of_the_mean_size": 16.2, "mean_absolute_difference_in_changes_between_members_as_percent_of_their_mean_size": 19.8}, "PBEsol against r²SCAN+rVV10": {"on_each_member's_sign": {"agree": 3, "disagree": 0}, "on_each_pair's_order": {"agree": 3, "disagree": 0}, "mean_difference": -0.311, "mean_absolute_difference_as_percent_of_the_mean_size": 18.2, "mean_absolute_difference_in_changes_between_members_as_percent_of_their_mean_size": 27.0}, "LDA against r²SCAN+rVV10": {"on_each_member's_sign": {"agree": 3, "disagree": 0}, "on_each_pair's_order": {"agree": 3, "disagree": 0}, "mean_difference": -0.00167, "mean_absolute_difference_as_percent_of_the_mean_size": 0.8, "mean_absolute_difference_in_changes_between_members_as_percent_of_their_mean_size": 27.8}, "one-shot HSE06 against r²SCAN+rVV10": {"on_each_member's_sign": {"agree": 3, "disagree": 0}, "on_each_pair's_order": {"agree": 3, "disagree": 0}, "mean_difference": -0.409, "mean_absolute_difference_as_percent_of_the_mean_size": 23.9, "mean_absolute_difference_in_changes_between_members_as_percent_of_their_mean_size": 47.6}, "HSE06 against r²SCAN+rVV10": {"on_each_member's_sign": {"agree": 3, "disagree": 0}, "on_each_pair's_order": {"agree": 3, "disagree": 0}, "mean_difference": -0.409, "mean_absolute_difference_as_percent_of_the_mean_size": 23.9, "mean_absolute_difference_in_changes_between_members_as_percent_of_their_mean_size": 54.0}}}, {"quantity": "the film's energy over the compound's usual crystal, in meV per cation", "methods_and_checks": ["Single points, in VASP unless another code is named, on r²SCAN+rVV10 structures that the learned potential PET-MAD searched, at 0 K with static nuclei. One-shot HSE06 is HSE06's energy and levels on r²SCAN+rVV10's orbitals, without self-consistency. r²SCAN+rVV10's bare surface energies, as means over Wulff shapes, against 17 measured on oxides, nearly all by calorimetry on powders: 28% off on average (our mark is 25%), and 7 are too large in size; the changes between them are 79% off (mark 50%), and 37 of 49 go the right way. This missed our marks. The measurements disagree too: monoclinic ZrO2 has 3.45 J/m² by its heat of solution (Radha et al., 2009), and 1.93 by that of adsorbing water (Drazin and Castro, 2015). r²SCAN+rVV10's shifts of the outer atoms, against 18 from diffraction on TiO2, Al2O3, MgO and ZnO: 64% off on average (our mark is 40%), and 12 are too large in size; 16 of 18 have the right sign. This missed our marks. A search with twice the effort, from another seed, found a lower form, by over 0.02 J/m², in 0 of 40 bare films that keep their phase. The largest gain was 0.00 J/m², or 0% of their mean surface energy. The records give the forms so found, but a film with no such start may have missed as much."], "members": [{"member": "HfO2", "r²SCAN+rVV10": 480.3, "r²SCAN": 442.3, "PBEsol": 421.7, "LDA": 462.7, "one-shot HSE06": 420.4, "HSE06": 418.9}, {"member": "ZrO2", "r²SCAN+rVV10": 393.8, "r²SCAN": 359.2, "PBEsol": 351.8, "LDA": 390.3, "one-shot HSE06": 352.8, "HSE06": 352.3}, {"member": "Hf0.5Zr0.5O2", "r²SCAN+rVV10": 435.5, "r²SCAN": 399.1, "PBEsol": 386.1, "LDA": 426.4, "one-shot HSE06": 385.3, "HSE06": 384.3}], "agreement": {"margin": 3.0, "all methods": {"on_each_member's_sign": {"agree": 3, "disagree": 0}, "on_each_pair's_order": {"agree": 3, "disagree": 0}}, "r²SCAN against r²SCAN+rVV10": {"on_each_member's_sign": {"agree": 3, "disagree": 0}, "on_each_pair's_order": {"agree": 3, "disagree": 0}, "mean_difference": -36.3, "mean_absolute_difference_as_percent_of_the_mean_size": 8.3, "mean_absolute_difference_in_changes_between_members_as_percent_of_their_mean_size": 3.9}, "PBEsol against r²SCAN+rVV10": {"on_each_member's_sign": {"agree": 3, "disagree": 0}, "on_each_pair's_order": {"agree": 3, "disagree": 0}, "mean_difference": -50.0, "mean_absolute_difference_as_percent_of_the_mean_size": 11.5, "mean_absolute_difference_in_changes_between_members_as_percent_of_their_mean_size": 19.2}, "LDA against r²SCAN+rVV10": {"on_each_member's_sign": {"agree": 3, "disagree": 0}, "on_each_pair's_order": {"agree": 3, "disagree": 0}, "mean_difference": -10.1, "mean_absolute_difference_as_percent_of_the_mean_size": 2.3, "mean_absolute_difference_in_changes_between_members_as_percent_of_their_mean_size": 16.3}, "one-shot HSE06 against r²SCAN+rVV10": {"on_each_member's_sign": {"agree": 3, "disagree": 0}, "on_each_pair's_order": {"agree": 3, "disagree": 0}, "mean_difference": -50.4, "mean_absolute_difference_as_percent_of_the_mean_size": 11.5, "mean_absolute_difference_in_changes_between_members_as_percent_of_their_mean_size": 21.8}, "HSE06 against r²SCAN+rVV10": {"on_each_member's_sign": {"agree": 3, "disagree": 0}, "on_each_pair's_order": {"agree": 3, "disagree": 0}, "mean_difference": -51.4, "mean_absolute_difference_as_percent_of_the_mean_size": 11.8, "mean_absolute_difference_in_changes_between_members_as_percent_of_their_mean_size": 23.0}}}, {"quantity": "the film's gap, in eV", "methods_and_checks": ["Single points, in VASP unless another code is named, on r²SCAN+rVV10 structures that the learned potential PET-MAD searched, at 0 K with static nuclei. One-shot HSE06 is HSE06's energy and levels on r²SCAN+rVV10's orbitals, without self-consistency. The crystals' ionisation energies in HSE06, one-shot or self-consistent, against 9 from photoemission on oxides and GaN: 7% off on average (our mark is 10%), and 3 are too large in size; the changes between them are 71% off (mark 50%), and 24 of 27 go the right way. This missed our marks. A search with twice the effort, from another seed, found a lower form, by over 0.02 J/m², in 0 of 40 bare films that keep their phase. The largest gain was 0.00 J/m², or 0% of their mean surface energy. The records give the forms so found, but a film with no such start may have missed as much. One-shot gaps are wider than self-consistent ones by 10% in TiO2, 32% in CeO2, and within 5% of them in our other compounds that had both."], "members": [{"member": "HfO2", "r²SCAN+rVV10": 4.21, "one-shot HSE06": 5.48, "HSE06": 5.36}, {"member": "ZrO2", "r²SCAN+rVV10": 3.91, "one-shot HSE06": 5.13, "HSE06": 5.01}, {"member": "Hf0.5Zr0.5O2", "r²SCAN+rVV10": 4.07, "one-shot HSE06": 5.31, "HSE06": 5.19}], "agreement": {"margin": 0.05, "all methods": {"on_each_member's_sign": {"agree": 3, "disagree": 0}, "on_each_pair's_order": {"agree": 3, "disagree": 0}}, "one-shot HSE06 against r²SCAN+rVV10": {"on_each_member's_sign": {"agree": 3, "disagree": 0}, "on_each_pair's_order": {"agree": 3, "disagree": 0}, "mean_difference": 1.24, "mean_absolute_difference_as_percent_of_the_mean_size": 30.6, "mean_absolute_difference_in_changes_between_members_as_percent_of_their_mean_size": 16.7}, "HSE06 against r²SCAN+rVV10": {"on_each_member's_sign": {"agree": 3, "disagree": 0}, "on_each_pair's_order": {"agree": 3, "disagree": 0}, "mean_difference": 1.12, "mean_absolute_difference_as_percent_of_the_mean_size": 27.6, "mean_absolute_difference_in_changes_between_members_as_percent_of_their_mean_size": 16.7}}}, {"quantity": "the crystal's ionisation energy through the film's faces, as their mean, in eV", "methods_and_checks": ["Single points, in VASP unless another code is named, on r²SCAN+rVV10 structures that the learned potential PET-MAD searched, at 0 K with static nuclei. One-shot HSE06 is HSE06's energy and levels on r²SCAN+rVV10's orbitals, without self-consistency. The crystals' ionisation energies in HSE06, one-shot or self-consistent, against 9 from photoemission on oxides and GaN: 7% off on average (our mark is 10%), and 3 are too large in size; the changes between them are 71% off (mark 50%), and 24 of 27 go the right way. This missed our marks. A search with twice the effort, from another seed, found a lower form, by over 0.02 J/m², in 0 of 40 bare films that keep their phase. The largest gain was 0.00 J/m², or 0% of their mean surface energy. The records give the forms so found, but a film with no such start may have missed as much. One-shot gaps are wider than self-consistent ones by 10% in TiO2, 32% in CeO2, and within 5% of them in our other compounds that had both."], "members": [{"member": "HfO2", "r²SCAN+rVV10": 8.35, "one-shot HSE06": 9.06, "HSE06": 9.09}, {"member": "ZrO2", "r²SCAN+rVV10": 8.15, "one-shot HSE06": 8.87, "HSE06": 8.89}, {"member": "Hf0.5Zr0.5O2", "r²SCAN+rVV10": 8.25, "one-shot HSE06": 8.97, "HSE06": 8.98}], "agreement": {"margin": 0.05, "all methods": {"on_each_member's_sign": {"agree": 3, "disagree": 0}, "on_each_pair's_order": {"agree": 3, "disagree": 0}}, "one-shot HSE06 against r²SCAN+rVV10": {"on_each_member's_sign": {"agree": 3, "disagree": 0}, "on_each_pair's_order": {"agree": 3, "disagree": 0}, "mean_difference": 0.717, "mean_absolute_difference_as_percent_of_the_mean_size": 8.7, "mean_absolute_difference_in_changes_between_members_as_percent_of_their_mean_size": 5.0}, "HSE06 against r²SCAN+rVV10": {"on_each_member's_sign": {"agree": 3, "disagree": 0}, "on_each_pair's_order": {"agree": 3, "disagree": 0}, "mean_difference": 0.737, "mean_absolute_difference_as_percent_of_the_mean_size": 8.9, "mean_absolute_difference_in_changes_between_members_as_percent_of_their_mean_size": 5.0}}}, {"quantity": "the mean surface stress, in N/m", "methods_and_checks": ["Single points, in VASP unless another code is named, on r²SCAN+rVV10 structures that the learned potential PET-MAD searched, at 0 K with static nuclei. One-shot HSE06 is HSE06's energy and levels on r²SCAN+rVV10's orbitals, without self-consistency. It hasn't been checked against measurements. A search with twice the effort, from another seed, found a lower form, by over 0.02 J/m², in 0 of 40 bare films that keep their phase. The largest gain was 0.00 J/m², or 0% of their mean surface energy. The records give the forms so found, but a film with no such start may have missed as much."], "members": [{"member": "HfO2", "r²SCAN+rVV10": 2.15}, {"member": "ZrO2", "r²SCAN+rVV10": 1.92}, {"member": "Hf0.5Zr0.5O2", "r²SCAN+rVV10": 2.15}]}]}